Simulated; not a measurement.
{"formula": "Ba4Ge3S9Cl2", "space_group": "P6_3", "property": "relaxed structure and ground state", "method": {"name": "r²SCAN+D3", "program": "dft", "in_general": "The crystal is relaxed with density functional theory in a plane-wave PAW code, using r²SCAN+D3, with spin. That is r²SCAN, a meta-GGA functional, with the D3(BJ) correction for dispersion forces. DFT starts from a learned potential's guess (PET-MAD or PET-OMat) where that lies near the starting structure, and from the starting structure too where the guess goes far. A few collinear magnetic orders are tried wherever a moment survives, and the relaxation keeps the starting symmetry unless such an order lowers it. All this is at 0 K, for perfectly ordered crystals, without zero-point energy, spin–orbit coupling or a Hubbard U. D3 adds an attraction between pairs of atoms, whose strength goes by their elements and their numbers of neighbours. It is used with Becke–Johnson damping and without its three-body term. D4 has one, but its pair terms differ too, since they depend on charges and have other fitted numbers. In the binding between layers, chains or molecules, that difference outweighed the triples in about half of 38 crystals that we compared. For some elements the pairs' strength can change abruptly with the number of neighbours, which put steps of up to 75 meV per atom in the energies of their measured crystals as we scaled the cells. Such steps turned up with Cr, Mn, Fe, Co, Ni, Ge, Mo, Tc, Ru, Pd, In, Sn, W, Re, Tl and Pb, though seldom with some of them."}, "notes": ["The dispersion term of r²SCAN+D3 can change abruptly with an atom's number of neighbours. As we scaled measured crystals' cells, this put steps of up to 5 meV per atom in the energies of some with Ge. We didn't check this crystal or its elements' references for such a step. One could make its cell and energy wrong."], "values": {"volume_Å3_per_atom": 27.88, "density_g_per_cm3": 3.73, "formation_energy_eV_per_atom": -1.637, "band_gap_eV": 3.09, "least_direct_gap_eV": 3.14, "magnetic_order": "none"}, "structure": {"cell": {"a": 9.8, "c": 12.067}, "sites": [["Ba", "2b", "1/3", "2/3", 0], ["Ba", "6c", 0.0763, 0.3293, 0.6832], ["Ge", "6c", 0.1155, 0.4464, 0.3517], ["S", "6c", 0.0702, 0.752, 0.9391], ["S", "6c", 0.0859, 0.4241, 0.1734], ["S", "6c", 0.1153, 0.6641, 0.4152], ["Cl", "2a", 0, 0, 0.2185], ["Cl", "2b", "1/3", "2/3", 0.7408]], "relaxed_in": "r²SCAN+D3", "starting_structure": "a measured one from the Crystallography Open Database", "before_relaxation": {"space_group": "P6_3", "cell": {"a": 9.82, "c": 12.054}, "sites": [["Ba", "2b", "1/3", "2/3", 0], ["Ba", "6c", 0.0785, 0.329, 0.6831], ["Ge", "6c", 0.1159, 0.4481, 0.3511], ["S", "6c", 0.0699, 0.7499, 0.9385], ["S", "6c", 0.0866, 0.4256, 0.173], ["S", "6c", 0.1166, 0.6652, 0.4149], ["Cl", "2a", 0, 0, 0.2071], ["Cl", "2b", "1/3", "2/3", 0.7396]]}}, "measured": ["Measured at an unlisted temperature: a = 9.820 Å and c = 12.054 Å (Liu et al., Dalton Transactions, 2017; COD 7041862). The relaxed volume is 0.3% smaller. In the measured cell, the relaxed fractional coordinates put every atom within 0.13 Å of its measured place."], "notes_on_the_results": {"notes": ["Relaxed Ba₄Ge₃S₉Cl₂: space group P6_3, 36 atoms in the primitive cell, 27.88 Å³ per atom, 3.73 g/cm³", "Neighbours: Ba1 has 1 Cl at 3.13 Å and 6 S (3 at 3.17 and 3 at 3.19 Å) [3 more S at 4.08 Å]. Ba2 has 2 Cl at 2.96 and 3.07 Å and 7 S at 3.20 to 3.91 Å [1 more S at 4.48 Å]. Ge has 4 S (1 at 2.16, 1 at 2.17 and 2 at 2.27 Å) [GeS₄ tetrahedron, angles 103 to 114°]. S1 has 1 Ge at 2.16 Å and 3 Ba (1 at 3.17, 1 at 3.20 and 1 at 3.54 Å). S2 has 1 Ge at 2.17 Å and 4 Ba at 3.19 to 3.54 Å. S3 has 2 Ge at 2.27 Å (110° apart) and 2 Ba at 3.39 and 3.91 Å. Cl1 has 3 Ba at 2.96 Å. Cl2 has 4 Ba (3 at 3.07 and 1 at 3.13 Å). The shortest Ge–Ge distance is 3.72 Å.", "Formation energy: −1.637 eV per atom, from bcc Ba (space group Im-3m), Ge (space group Fd-3m), orthorhombic S₈ (space group Fddd) and Cl₂ molecules.", "Magnetism: no moments survive from a start with parallel spins.", "Band gap (r²SCAN+D3): 3.09 eV, indirect, from M to Γ. The least direct gap is 3.14 eV, at Γ."]}, "run_times": {"this_calculation": ["The learned potential PET-MAD, first guess at the structure, which DFT may not use (36 atoms): 14 s on 4 vCPUs (AMD EPYC).", "r²SCAN+D3 single point, 2 runs (36 atoms): 15 s (48 k-points) and 20 s (18 k-points, spin-polarised) on 16 vCPUs (AMD EPYC).", "r²SCAN+D3 relaxation (36 atoms, 18 k-points, 7 steps): 42 s on 16 vCPUs (AMD EPYC).", "r²SCAN+D3 single point with band energies, 3 runs (36 atoms, 18 k-points): from 32 s (bands at 26 k-points) to 39 s (bands at 36 k-points) on 16 vCPUs (AMD EPYC), summing to 1.7 min.", "s-dftd3, D3 dispersion energies at several volumes (36 atoms): 1 s on 4 vCPUs (AMD EPYC).", "Together these used 49 vCPU-minutes."]}}